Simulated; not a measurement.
{"formula": "K2Zr2O5", "space_group": "Pnna", "property": "electric field gradients and quadrupole couplings", "method": {"name": "r²SCAN", "program": "dft", "known_error": "In our tests on 74 crystals, 83 quadrupole couplings of various elements lay typically 10% from the measured ones, and within 25% four times in five, though small ones can be far off."}, "notes": ["The gradients are for atoms at rest. Vzz is the tensor's principal value of largest size. A coupling is the size of eQVzz/h, for the isotope's tabulated quadrupole moment Q (Stone, IAEA, INDC(NDS)-0833, 2021). A site's number counts its element's sites in the structure's order.", "The remaining notes are on the crystal's structure and ground state.", "The gap in r²SCAN is typically 20 to 30% too narrow, by our tests."], "structure": {"cell": {"a": 5.854, "b": 10.799, "c": 8.725}, "sites": [["K", "8e", 0.0653, 0.1668, 0.0756], ["Zr", "8e", 0.0315, 0.0764, 0.6603], ["O", "4c", 0.25, 0, 0.2434], ["O", "4c", 0.25, 0, 0.8249], ["O", "4d", 0.4909, 0.25, 0.25], ["O", "8e", 0.1268, 0.6065, 0.949]], "relaxed_in": "r²SCAN", "starting_structure": "a measured one from the Crystallography Open Database"}, "values": {"sites": {"K": {"Vzz_1e21_V_per_m2": -4.52, "asymmetry": 0.04, "Vzz_axis": "at 20° to its shortest bond (to O)", "isotope": "39K", "quadrupole_coupling_size_MHz": 6.59, "highest_NQR_line_MHz": 3.29}, "Zr": {"Vzz_1e21_V_per_m2": -4.62, "asymmetry": 0.42, "isotope": "91Zr", "quadrupole_coupling_size_MHz": 19.6, "highest_NQR_line_MHz": 5.71}, "O1": {"Vzz_1e21_V_per_m2": -0.25, "asymmetry": 0.18, "isotope": "17O", "quadrupole_coupling_size_MHz": 0.155, "highest_NQR_line_MHz": 0.046}, "O2": {"Vzz_1e21_V_per_m2": 1.56, "asymmetry": 0.35, "isotope": "17O", "quadrupole_coupling_size_MHz": 0.967, "highest_NQR_line_MHz": 0.283}, "O3": {"Vzz_1e21_V_per_m2": -1.66, "asymmetry": 0.36, "isotope": "17O", "quadrupole_coupling_size_MHz": 1.03, "highest_NQR_line_MHz": 0.302}, "O4": {"Vzz_1e21_V_per_m2": -2.25, "asymmetry": 0.59, "isotope": "17O", "quadrupole_coupling_size_MHz": 1.4, "highest_NQR_line_MHz": 0.395}}}, "ground_state": {"method": "r²SCAN", "program": "dft", "energy_above_hull_meV_per_atom": 13, "magnetic_order": "none"}, "notes_on_the_results": {"notes": ["Among the atoms of K, Vzz lies along 4 different directions."]}, "run_times": {"this_property": ["r²SCAN single point with electric field gradients (36 atoms, 80 k-points): 14 s on 16 vCPUs (AMD EPYC)."]}}